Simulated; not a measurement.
{"material": "amorphous Ti₀.₆Zr₀.₄O₂ on monolayer MoTe₂", "family": "amorphous insulators on monolayer channels", "design": {"channel": "MoTe2", "host": "Ti", "guest": "Zr", "share": 0.4, "nitrogen": 0}, "what": "one periodic stack of amorphous Ti₀.₆Zr₀.₄O₂ and monolayer MoTe₂, with two interfaces", "formula": "Mo12Ti28Zr19H8O98Te24", "method": "A stack is periodic, with one perfect trigonal prismatic sheet of 12 formula units between the two faces of a film of the insulator. The film was melted and quenched alone by the learned potential PET-MAD, with every mass set to 25 u, and four hydrogens on each face, which extra anions balance (two H₂O in an oxide). Restraints kept it within 21 Å, the anions apart, and each hydrogen on an anion near its face. That potential, with D3's dispersion, laid the sheet on the film and set the stack's height. Then r²SCAN+rVV10 relaxed its atoms for up to about eight steps at Γ, and r²SCAN at one other k-point lined up the sheet and the film's middle by the potentials at their atoms. The insulator's edges are medians over 6 cells of the glass alone, which PET-MAD quenched and r²SCAN relaxed. They are from PBE0 with 1/ε∞ of exact exchange, in one snapshot of PET-MAD's zero-point and 300 K vibrations. The sheet is cut from the 2H crystal, as r²SCAN+rVV10 relaxes that. Its edges are the free sheet's in HSE06, each moved as spin–orbit coupling moves r²SCAN's. The code is our DFT code, but for the crystal, the spin–orbit shifts and the glass's ε∞, which are VASP's.", "check_against_measurements": {"summary": "This method failed its check, against 20 barriers for holes by photoemission on MoS₂ and WS₂ of one or more layers. A change of insulator was 1.31 eV off (root mean square), where 0.5 was allowed and predicting no change gives 1.28. The values were 1.0 eV off, and the worst, one each of TiO₂ and ZnO, 2.5 eV. Three changes of channel on silica were 0.95 eV off, against 0.57. Six conduction edges by internal photoemission were from 0.4 eV too low to 1.4 eV too high. These figures are from before hydrogen was tethered to the anions in the melt. The channel's gap, which the barrier for electrons subtracts, is unchecked, as are the density, the permittivity and the bonds.", "properties": {}}, "caveats": ["The barriers rest on the dipoles of the film's faces, which the potential and the assumed amount of hydrogen set, and the standard errors leave that out. The potential feels no long-range field, and nothing keeps a film unpolarised. So a stack's barriers are for the film's middle, between faces whose own can differ by 2 eV. An insulator that is grown on a sheet may meet it quite differently, and its screening of the sheet's gap isn't included.", "A stack has a gap if r²SCAN gives it over 0.3 eV at its one k-point. The others are averaged in, and the mean is unsound if they are the majority.", "By our own rule, a cell is partly crystallised if its cations' strongest Bragg peak is over half a perfect crystal's. Glassy ones have 0.15 to 0.4 of it, and some lie between.", "The hybrid's gaps of these glasses can miss those of real films by about 2 eV either way. Silica's is 9.9 eV against a measured 8.9 (Afanas'ev and Stesmans, 2000).", "The quick quench leaves defects in some films, such as molecules of water, or silicon with under four anions."], "this_stack": {"electron_barrier_ev": 0.401, "hole_barrier_ev": 3.193, "r2scan_gap_at_one_k_point_ev": 1.077}, "mean_of_all_stacks": {"electron_barrier_ev": 0.27, "hole_barrier_ev": 3.325, "percent_with_a_gap": 100.0}, "partly_crystallised": false, "strongest_bragg_peak_of_the_cations": 0.293, "closest_pair_across_without_hydrogen": {"atoms": "Te–O", "angstrom": 3.13}, "hydrogens_on_no_anion": 0, "oxygens_with_two_or_more_hydrogens": 0, "quench_ps": 14.4, "structure_from_learned_potential": {"lattice_angstrom": [[12.271, 0.0, 0.0], [-6.135, 10.627, 0.0], [0.0, 0.0, 25.363]], "sites_fractional": [["Mo", 0.1437, 0.6591, 0.0662], ["Te", 0.8103, 0.3264, 0.9944], ["Te", 0.8101, 0.3265, 0.1371], ["Mo", 0.3105, 0.9922, 0.0664], ["Te", 0.9776, 0.6597, 0.9955], ["Te", 0.9764, 0.6583, 0.137], ["Mo", 0.1424, 0.1587, 0.0661], ["Te", 0.8125, 0.827, 0.9943], ["Te", 0.8086, 0.8243, 0.1369], ["Mo", 0.3083, 0.4912, 0.0639], ["Te", 0.9766, 0.159, 0.9952], ["Te", 0.9769, 0.1597, 0.1373], ["Mo", 0.4765, 0.8252, 0.0649], ["Te", 0.141, 0.4919, 0.9941], ["Te", 0.1441, 0.4921, 0.1362], ["Mo", 0.4739, 0.324, 0.0661], ["Te", 0.1435, 0.9918, 0.9957], ["Te", 0.1436, 0.9923, 0.1371], ["Mo", 0.6429, 0.6611, 0.0639], ["Te", 0.3083, 0.3231, 0.9942], ["Te", 0.3089, 0.3271, 0.1361], ["Mo", 0.8114, 0.9927, 0.066], ["Te", 0.4757, 0.659, 0.9931], ["Te", 0.4744, 0.6558, 0.1341], ["Mo", 0.6442, 0.1603, 0.0658], ["Te", 0.3093, 0.8254, 0.9951], ["Te", 0.3118, 0.8256, 0.137], ["Mo", 0.8101, 0.4926, 0.0658], ["Te", 0.4764, 0.1584, 0.9954], ["Te", 0.4775, 0.1596, 0.1371], ["Mo", 0.9767, 0.8254, 0.0664], ["Te", 0.6396, 0.4898, 0.9961], ["Te", 0.6421, 0.4959, 0.1343], ["Mo", 0.9764, 0.3258, 0.0658], ["Te", 0.645, 0.9931, 0.9951], ["Te", 0.643, 0.9923, 0.1358], ["O", 0.7819, 0.5687, 0.8977], ["O", 0.5934, 0.7925, 0.4374], ["Zr", 0.9282, 0.821, 0.5497], ["Ti", 0.7473, 0.3723, 0.3637], ["O", 0.7902, 0.1052, 0.697], ["O", 0.5054, 0.3555, 0.454], ["Ti", 0.674, 0.9284, 0.3942], ["Ti", 0.2462, 0.6474, 0.6052], ["Ti", 0.3824, 0.2528, 0.6125], ["Ti", 0.6373, 0.7516, 0.5], ["Zr", 0.831, 0.2079, 0.6342], ["O", 0.0189, 0.5423, 0.4911], ["O", 0.3509, 0.0622, 0.3958], ["Ti", 0.156, 0.995, 0.6534], ["O", 0.5787, 0.8289, 0.5395], ["O", 0.3311, 0.3388, 0.3847], ["O", 0.1431, 0.3056, 0.7502], ["O", 0.1541, 0.8213, 0.3388], ["O", 0.2877, 0.7322, 0.6658], ["O", 0.9832, 0.0955, 0.4339], ["O", 0.6746, 0.5771, 0.7831], ["O", 0.8879, 0.6793, 0.4933], ["O", 0.9102, 0.0294, 0.8034], ["Zr", 0.8968, 0.5262, 0.6376], ["O", 0.1941, 0.5158, 0.5366], ["O", 0.5305, 0.7788, 0.241], ["O", 0.1028, 0.8575, 0.537], ["Zr", 0.9046, 0.0968, 0.5059], ["O", 0.5913, 0.2096, 0.405], ["Ti", 0.0116, 0.6613, 0.3401], ["Zr", 0.6743, 0.8873, 0.6082], ["O", 0.7867, 0.7767, 0.8443], ["O", 0.4465, 0.5806, 0.3639], ["O", 0.0899, 0.372, 0.4111], ["O", 0.9369, 0.6495, 0.6986], ["O", 0.8979, 0.4718, 0.3303], ["O", 0.6728, 0.6245, 0.4342], ["Zr", 0.4529, 0.1792, 0.4677], ["O", 0.8358, 0.8246, 0.369], ["O", 0.1563, 0.9234, 0.7181], ["O", 0.3813, 0.1725, 0.7704], ["Ti", 0.804, 0.8766, 0.7843], ["O", 0.386, 0.7214, 0.3121], ["O", 0.0912, 0.2386, 0.5094], ["O", 0.6961, 0.4246, 0.6252], ["O", 0.4461, 0.1999, 0.6646], ["Ti", 0.848, 0.5116, 0.4963], ["O", 0.924, 0.7016, 0.289], ["O", 0.7433, 0.0442, 0.4565], ["Zr", 0.1666, 0.2693, 0.4311], ["Zr", 0.0237, 0.2225, 0.8077], ["O", 0.2543, 0.9148, 0.6343], ["O", 0.1898, 0.8042, 0.4458], ["Ti", 0.9801, 0.0263, 0.3689], ["O", 0.8958, 0.2656, 0.5016], ["O", 0.1263, 0.5883, 0.3495], ["O", 0.4446, 0.4709, 0.2743], ["O", 0.4346, 0.9811, 0.7248], ["Ti", 0.6502, 0.3013, 0.5713], ["O", 0.3058, 0.6469, 0.4265], ["O", 0.9252, 0.256, 0.2869], ["O", 0.8256, 0.0393, 0.3553], ["O", 0.4771, 0.2485, 0.5582], ["Ti", 0.289, 0.6005, 0.3574], ["Zr", 0.2791, 0.3192, 0.3083], ["O", 0.5272, 0.5775, 0.5184], ["O", 0.8949, 0.8203, 0.7399], ["O", 0.6278, 0.3514, 0.7334], ["O", 0.676, 0.0256, 0.2656], ["Ti", 0.0366, 0.7632, 0.7506], ["O", 0.0653, 0.9501, 0.4006], ["O", 0.2568, 0.2898, 0.5797], ["Zr", 0.0184, 0.3912, 0.3446], ["Ti", 0.5265, 0.6654, 0.3033], ["Ti", 0.599, 0.4852, 0.7263], ["O", 0.6245, 0.2107, 0.5047], ["O", 0.0648, 0.5559, 0.6078], ["Zr", 0.6184, 0.9881, 0.7257], ["Ti", 0.4944, 0.1722, 0.7304], ["Ti", 0.2605, 0.9196, 0.5579], ["O", 0.1813, 0.1739, 0.8149], ["O", 0.0828, 0.2965, 0.8795], ["O", 0.8334, 0.2613, 0.3788], ["O", 0.4318, 0.417, 0.7308], ["O", 0.2047, 0.4368, 0.3163], ["Zr", 0.7937, 0.3289, 0.7584], ["Zr", 0.7458, 0.2108, 0.4528], ["O", 0.1115, 0.1788, 0.3506], ["O", 0.6702, 0.1908, 0.6104], ["O", 0.681, 0.6083, 0.672], ["O", 0.6231, 0.8199, 0.3332], ["Zr", 0.2014, 0.6665, 0.4799], ["O", 0.8191, 0.4678, 0.807], ["O", 0.4705, 0.436, 0.6081], ["Zr", 0.4866, 0.1302, 0.3361], ["O", 0.7259, 0.7503, 0.5725], ["O", 0.174, 0.7454, 0.752], ["Ti", 0.8325, 0.7326, 0.4308], ["Zr", 0.6531, 0.5546, 0.5877], ["O", 0.6557, 0.3978, 0.2375], ["O", 0.8625, 0.6616, 0.6016], ["O", 0.5867, 0.9981, 0.3638], ["Ti", 0.809, 0.6027, 0.8267], ["Ti", 0.8372, 0.7775, 0.3008], ["O", 0.8542, 0.4168, 0.5602], ["O", 0.8635, 0.37, 0.6823], ["Ti", 0.1685, 0.1469, 0.5362], ["O", 0.2754, 0.7664, 0.5509], ["O", 0.9924, 0.891, 0.6325], ["Ti", 0.1909, 0.9134, 0.3979], ["O", 0.6723, 0.6556, 0.2834], ["O", 0.9746, 0.7238, 0.816], ["Zr", 0.2728, 0.2549, 0.7437], ["O", 0.9282, 0.668, 0.395], ["O", 0.8998, 0.2784, 0.7954], ["O", 0.6599, 0.88, 0.7698], ["O", 0.6553, 0.4501, 0.3491], ["Ti", 0.5286, 0.9046, 0.2948], ["O", 0.3622, 0.598, 0.6074], ["O", 0.6742, 0.2385, 0.31], ["O", 0.6925, 0.467, 0.5282], ["Ti", 0.0163, 0.4138, 0.547], ["O", 0.2, 0.1827, 0.2526], ["Ti", 0.8404, 0.7655, 0.6719], ["O", 0.7956, 0.4114, 0.438], ["O", 0.768, 0.8578, 0.6679], ["O", 0.0007, 0.3114, 0.5995], ["Ti", 0.28, 0.8565, 0.7018], ["O", 0.8034, 0.0576, 0.5804], ["O", 0.2532, 0.1626, 0.477], ["O", 0.6363, 0.1553, 0.7588], ["O", 0.3701, 0.0156, 0.5106], ["O", 0.5627, 0.9066, 0.6563], ["O", 0.2421, 0.0786, 0.5853], ["O", 0.8232, 0.8478, 0.4828], ["O", 0.9996, 0.016, 0.5441], ["O", 0.4422, 0.2608, 0.304], ["O", 0.4363, 0.9832, 0.2881], ["O", 0.9474, 0.9531, 0.287], ["Ti", 0.7794, 0.1463, 0.3145], ["O", 0.2115, 0.1573, 0.6755], ["O", 0.3143, 0.4273, 0.4745], ["Zr", 0.4739, 0.4861, 0.4327], ["Ti", 0.5686, 0.4269, 0.288], ["Zr", 0.3471, 0.4718, 0.5544], ["H", 0.0189, 0.007, 0.2647], ["H", 0.6864, 0.3431, 0.2506], ["H", 0.6126, 0.8207, 0.2246], ["H", 0.2525, 0.1556, 0.2357], ["H", 0.8354, 0.8219, 0.8747], ["H", 0.1589, 0.2996, 0.8909], ["H", 0.79, 0.4965, 0.9061], ["H", 0.1981, 0.1144, 0.8322]]}, "structure_after_r2scan": {"lattice_angstrom": [[12.271, 0.0, 0.0], [-6.135, 10.627, 0.0], [0.0, 0.0, 25.363]], "sites_fractional": [["Mo", 0.072, 0.6418, 0.0692], ["Te", 0.739, 0.3106, 0.9972], ["Te", 0.7404, 0.3085, 0.1373], ["Mo", 0.2409, 0.9772, 0.0689], ["Te", 0.9088, 0.6449, 0.9984], ["Te", 0.9053, 0.6419, 0.1406], ["Mo", 0.0702, 0.1418, 0.0682], ["Te", 0.7396, 0.8095, 0.998], ["Te", 0.7382, 0.8096, 0.1388], ["Mo", 0.2383, 0.4764, 0.0664], ["Te", 0.9061, 0.1423, 0.9962], ["Te", 0.9063, 0.1441, 0.1398], ["Mo", 0.4048, 0.808, 0.0676], ["Te", 0.0722, 0.477, 0.9962], ["Te", 0.0729, 0.4737, 0.1388], ["Mo", 0.4055, 0.309, 0.0683], ["Te", 0.0725, 0.9748, 0.9983], ["Te", 0.0729, 0.9762, 0.1394], ["Mo", 0.5699, 0.6422, 0.0677], ["Te", 0.2382, 0.3075, 0.9973], ["Te", 0.2381, 0.3112, 0.138], ["Mo", 0.7407, 0.9787, 0.0684], ["Te", 0.4059, 0.6432, 0.9958], ["Te", 0.4014, 0.6395, 0.1379], ["Mo", 0.5709, 0.1425, 0.0675], ["Te", 0.2375, 0.8087, 0.9978], ["Te", 0.2399, 0.8089, 0.1397], ["Mo", 0.7396, 0.4783, 0.0685], ["Te", 0.405, 0.1429, 0.9969], ["Te", 0.4076, 0.1449, 0.1399], ["Mo", 0.9061, 0.8084, 0.0693], ["Te", 0.5713, 0.4759, 0.9975], ["Te", 0.5711, 0.4774, 0.1386], ["Mo", 0.907, 0.3083, 0.0671], ["Te", 0.5728, 0.9758, 0.997], ["Te", 0.5708, 0.9759, 0.1382], ["O", 0.7511, 0.5584, 0.8943], ["O", 0.6161, 0.7993, 0.4394], ["Zr", 0.9466, 0.8264, 0.5503], ["Ti", 0.7701, 0.3793, 0.362], ["O", 0.7893, 0.0819, 0.6864], ["O", 0.5241, 0.3601, 0.4539], ["Ti", 0.698, 0.9302, 0.3917], ["Ti", 0.2601, 0.6504, 0.6053], ["Ti", 0.4014, 0.2569, 0.6105], ["Ti", 0.657, 0.7655, 0.5037], ["Zr", 0.8498, 0.2131, 0.6328], ["O", 0.0379, 0.5502, 0.491], ["O", 0.3756, 0.0697, 0.3931], ["Ti", 0.1693, 0.997, 0.6534], ["O", 0.6064, 0.846, 0.5449], ["O", 0.3534, 0.3462, 0.3845], ["O", 0.1558, 0.3065, 0.7498], ["O", 0.1781, 0.8238, 0.337], ["O", 0.2917, 0.7318, 0.6661], ["O", 0.0075, 0.0986, 0.4339], ["O", 0.6843, 0.5784, 0.7786], ["O", 0.9055, 0.6842, 0.4946], ["O", 0.9157, 0.0272, 0.794], ["Zr", 0.912, 0.5267, 0.6362], ["O", 0.2125, 0.5205, 0.5343], ["O", 0.5472, 0.7787, 0.2414], ["O", 0.1213, 0.8613, 0.538], ["Zr", 0.9239, 0.1023, 0.505], ["O", 0.6136, 0.2164, 0.4022], ["Ti", 0.0323, 0.6674, 0.3409], ["Zr", 0.7026, 0.9015, 0.6152], ["O", 0.7953, 0.781, 0.8379], ["O", 0.4695, 0.5899, 0.3653], ["O", 0.1108, 0.3801, 0.4124], ["O", 0.9504, 0.6429, 0.6997], ["O", 0.922, 0.4799, 0.3295], ["O", 0.6946, 0.6245, 0.4321], ["Zr", 0.472, 0.1835, 0.4649], ["O", 0.8578, 0.8355, 0.3717], ["O", 0.1644, 0.9198, 0.7173], ["O", 0.3951, 0.1746, 0.7698], ["Ti", 0.8102, 0.8741, 0.7763], ["O", 0.4108, 0.7326, 0.3151], ["O", 0.1111, 0.2455, 0.5091], ["O", 0.7132, 0.4268, 0.6234], ["O", 0.4587, 0.1998, 0.6634], ["Ti", 0.8672, 0.5159, 0.495], ["O", 0.9417, 0.7116, 0.2921], ["O", 0.7666, 0.0493, 0.4551], ["Zr", 0.1882, 0.2772, 0.4309], ["Zr", 0.0325, 0.2183, 0.806], ["O", 0.2701, 0.921, 0.6348], ["O", 0.2114, 0.8137, 0.4452], ["Ti", 0.0052, 0.0388, 0.3671], ["O", 0.9144, 0.271, 0.4993], ["O", 0.1482, 0.5952, 0.3523], ["O", 0.4642, 0.4827, 0.2748], ["O", 0.4439, 0.9817, 0.7245], ["Ti", 0.669, 0.3047, 0.5683], ["O", 0.3282, 0.6536, 0.4286], ["O", 0.9502, 0.2645, 0.2865], ["O", 0.85, 0.0487, 0.3544], ["O", 0.4961, 0.2518, 0.5569], ["Ti", 0.3112, 0.6093, 0.3591], ["Zr", 0.3048, 0.3257, 0.3078], ["O", 0.5495, 0.5894, 0.5193], ["O", 0.9123, 0.8143, 0.7396], ["O", 0.6396, 0.3518, 0.7312], ["O", 0.7014, 0.03, 0.265], ["Ti", 0.0445, 0.7571, 0.753], ["O", 0.0968, 0.9647, 0.3933], ["O", 0.2763, 0.2949, 0.579], ["Zr", 0.0433, 0.3985, 0.3443], ["Ti", 0.5428, 0.6676, 0.3024], ["Ti", 0.6093, 0.484, 0.7228], ["O", 0.6439, 0.2164, 0.5018], ["O", 0.08, 0.5576, 0.6054], ["Zr", 0.6219, 0.9812, 0.7245], ["Ti", 0.5073, 0.1739, 0.729], ["Ti", 0.2797, 0.9264, 0.5581], ["O", 0.1859, 0.1667, 0.8129], ["O", 0.0763, 0.2855, 0.8784], ["O", 0.8555, 0.2675, 0.3775], ["O", 0.442, 0.4167, 0.7274], ["O", 0.2305, 0.4481, 0.318], ["Zr", 0.8058, 0.3328, 0.7576], ["Zr", 0.7643, 0.2128, 0.4497], ["O", 0.1312, 0.1953, 0.3502], ["O", 0.6898, 0.1943, 0.6074], ["O", 0.6968, 0.6077, 0.6696], ["O", 0.6507, 0.8253, 0.3318], ["Zr", 0.2205, 0.6746, 0.4796], ["O", 0.8182, 0.4618, 0.809], ["O", 0.4904, 0.4406, 0.6065], ["Zr", 0.5096, 0.1429, 0.3323], ["O", 0.7482, 0.7612, 0.5773], ["O", 0.188, 0.7488, 0.7554], ["Ti", 0.8512, 0.7373, 0.4318], ["Zr", 0.6725, 0.5605, 0.5862], ["O", 0.6927, 0.4245, 0.2385], ["O", 0.8813, 0.666, 0.6023], ["O", 0.6112, 0.0011, 0.3636], ["Ti", 0.8082, 0.5978, 0.8267], ["Ti", 0.8545, 0.7858, 0.3031], ["O", 0.8714, 0.4197, 0.5582], ["O", 0.8779, 0.37, 0.6812], ["Ti", 0.1876, 0.1521, 0.535], ["O", 0.2925, 0.7717, 0.5514], ["O", 0.0039, 0.8959, 0.6325], ["Ti", 0.216, 0.9204, 0.3947], ["O", 0.6897, 0.6543, 0.2868], ["O", 0.9786, 0.7128, 0.8172], ["Zr", 0.2839, 0.2552, 0.7435], ["O", 0.9536, 0.6777, 0.3967], ["O", 0.9094, 0.2739, 0.7896], ["O", 0.6622, 0.8771, 0.7701], ["O", 0.6793, 0.4577, 0.3488], ["Ti", 0.5531, 0.9115, 0.2935], ["O", 0.3735, 0.5976, 0.6083], ["O", 0.6982, 0.246, 0.3078], ["O", 0.7109, 0.4719, 0.527], ["Ti", 0.0355, 0.4172, 0.5445], ["O", 0.2217, 0.1755, 0.2591], ["Ti", 0.8564, 0.764, 0.6718], ["O", 0.8168, 0.417, 0.4366], ["O", 0.7796, 0.8542, 0.6778], ["O", 0.0199, 0.3171, 0.5979], ["Ti", 0.2876, 0.8573, 0.7031], ["O", 0.8291, 0.0656, 0.5794], ["O", 0.2728, 0.1685, 0.4758], ["O", 0.6527, 0.1572, 0.7534], ["O", 0.3871, 0.0223, 0.5097], ["O", 0.5648, 0.8886, 0.6572], ["O", 0.26, 0.0839, 0.585], ["O", 0.8404, 0.8508, 0.4844], ["O", 0.0205, 0.0211, 0.5423], ["O", 0.4707, 0.2782, 0.3022], ["O", 0.4634, 0.9931, 0.2877], ["O", 0.9664, 0.9598, 0.2873], ["Ti", 0.8035, 0.1537, 0.3127], ["O", 0.2216, 0.1571, 0.6757], ["O", 0.3363, 0.4332, 0.4745], ["Zr", 0.4963, 0.4936, 0.4325], ["Ti", 0.5988, 0.448, 0.2869], ["Zr", 0.3652, 0.4776, 0.5542], ["H", 0.0407, 0.0062, 0.2651], ["H", 0.7146, 0.3615, 0.2511], ["H", 0.6247, 0.8129, 0.2207], ["H", 0.2706, 0.1592, 0.2338], ["H", 0.8207, 0.8227, 0.8718], ["H", 0.1529, 0.3041, 0.8965], ["H", 0.7373, 0.4774, 0.9059], ["H", 0.2058, 0.1125, 0.8328]]}, "definitions": "The barrier for holes is the channel's valence edge less the insulator's, and that for electrons is the insulator's conduction edge less the channel's. By our own rule, the glass's valence edge passes over one filled level for every 20 anions, which in oxides usually puts it 0.2 to 0.7 eV under the highest, and with nitrogen can put it further. Its conduction edge passes over up to as many empty levels that are spread over fewer than ten atoms.", "run_times": ["r²SCAN and HSE06 on the channel in our DFT code, 2 runs (3 to 12 atoms): 17 to 235 s each on 16 vCPUs (AMD EPYC, Intel Xeon).", "melt, quench and vibrations of the glass with PET-MAD, 6 runs (105 atoms): 2,243 to 2,755 s each on 4 vCPUs (AMD EPYC).", "r²SCAN relaxation of the glass in our DFT code, 6 runs (105 atoms): 144 to 437 s each on 16 vCPUs (AMD EPYC, Intel Xeon).", "levels of the glass in our DFT code, once with HSE06 and twice with dielectric-dependent PBE0, 6 runs (105 atoms): 324 to 544 s each on 16 vCPUs (AMD EPYC, Intel Xeon).", "melt and quench of the film with PET-MAD, 16 runs (153 atoms): 1,922 to 3,632 s each on 4 vCPUs (AMD EPYC, Intel Xeon).", "relaxation of the sheet on the film with PET-MAD and D3, 16 runs (189 atoms): 472 to 1,123 s each on 4 vCPUs (AMD EPYC).", "r²SCAN+rVV10 relaxation of the stack in our DFT code, 16 runs (189 atoms): 152 to 613 s each on 16 vCPUs (AMD EPYC, Intel Xeon)."]}